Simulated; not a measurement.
{"formula": "Na2SrVO(PO4)2", "space_group": "Pnma", "property": "electric field gradients and quadrupole couplings", "method": {"name": "r²SCAN+U (U = 1 eV on V)", "program": "dft", "known_error": "In our tests on 74 crystals, none a known magnet or with a U, 83 quadrupole couplings lay typically 10% from the measured ones, but small ones can be far off, and in four salts with nearly degenerate d orbitals Fe's Mössbauer splittings were mostly 1.6 to 3 times too large."}, "notes": ["The gradients are for atoms at rest. Vzz is the tensor's principal value of largest size. A coupling is the size of eQVzz/h, for the isotope's tabulated quadrupole moment Q (Stone, IAEA, INDC(NDS)-0833, 2021). A site's number counts its element's sites in the structure's order.", "The gradients are those of the magnetic state, whose order, uneven filling of the orbitals or slight distortion can give a site a gradient or an asymmetry that the structure's symmetry forbids. Where it makes a site's atoms differ, the largest is given. An NQR line leaves out the hyperfine field of that order, which would split it.", "The remaining notes are on the crystal's structure and ground state.", "r²SCAN+U can choose the wrong magnetic order, or give one to a crystal that really has none.", "A U can give moments to a compound with one d electron that really has none, as it does the metal SrVO₃, and VO₂, whose ions really pair."], "caution": "Some of these results are doubtful; see the notes after them.", "structure": {"cell": {"a": 10.631, "b": 6.619, "c": 10.264}, "sites": [["Na", "8d", 0.2169, 0, 0.1358], ["Sr", "4c", 0.0571, 0.25, 0.4026], ["V", "4c", 0.0281, 0.25, 0.8109], ["P", "4c", 0.315, 0.25, 0.9165], ["P", "4c", 0.413, 0.25, 0.3688], ["O", "4c", 0.1033, 0.25, 0.6742], ["O", "4c", 0.1703, 0.25, 0.9324], ["O", "4c", 0.2844, 0.25, 0.3007], ["O", "4c", 0.3521, 0.25, 0.7713], ["O", "4c", 0.4014, 0.25, 0.5176], ["O", "8d", 0.0076, 0.564, 0.8203], ["O", "8d", 0.1319, 0.5657, 0.4867]], "relaxed_in": "r²SCAN+U (U = 1 eV on V)", "starting_structure": "a calculated one from the Materials Project"}, "values": {"sites": {"Na": {"Vzz_1e21_V_per_m2": -1.18, "asymmetry": 0.59, "Vzz_axis": "at 14° to its shortest bond (to O)", "isotope": "23Na", "quadrupole_coupling_size_MHz": 2.97, "highest_NQR_line_MHz": 1.57}, "Sr": {"Vzz_1e21_V_per_m2": -6.86, "asymmetry": 0.46, "isotope": "87Sr", "quadrupole_coupling_size_MHz": 50.6, "highest_NQR_line_MHz": 8.28}, "V": {"Vzz_1e21_V_per_m2": -3.0, "asymmetry": 0.06, "isotope": "51V", "quadrupole_coupling_size_MHz": 3.77, "highest_NQR_line_MHz": 0.808}, "P1": {"Vzz_1e21_V_per_m2": 1.17, "asymmetry": 0.92}, "P2": {"Vzz_1e21_V_per_m2": -2.32, "asymmetry": 0.44}, "O1": {"Vzz_1e21_V_per_m2": -2.15, "asymmetry": 0.37, "isotope": "17O", "quadrupole_coupling_size_MHz": 1.33, "highest_NQR_line_MHz": 0.389}, "O2": {"Vzz_1e21_V_per_m2": 9.15, "asymmetry": 0.5, "isotope": "17O", "quadrupole_coupling_size_MHz": 5.66, "highest_NQR_line_MHz": 1.63}, "O3": {"Vzz_1e21_V_per_m2": 8.88, "asymmetry": 0.06, "isotope": "17O", "quadrupole_coupling_size_MHz": 5.5, "highest_NQR_line_MHz": 1.65}, "O4": {"Vzz_1e21_V_per_m2": 9.34, "asymmetry": 0.22, "isotope": "17O", "quadrupole_coupling_size_MHz": 5.78, "highest_NQR_line_MHz": 1.72}, "O5": {"Vzz_1e21_V_per_m2": 9.21, "asymmetry": 0.1, "isotope": "17O", "quadrupole_coupling_size_MHz": 5.7, "highest_NQR_line_MHz": 1.71}, "O6": {"Vzz_1e21_V_per_m2": 9.86, "asymmetry": 0.33, "isotope": "17O", "quadrupole_coupling_size_MHz": 6.1, "highest_NQR_line_MHz": 1.79}, "O7": {"Vzz_1e21_V_per_m2": 7.55, "asymmetry": 0.05, "isotope": "17O", "quadrupole_coupling_size_MHz": 4.67, "highest_NQR_line_MHz": 1.4}}}, "ground_state": {"method": "r²SCAN+U", "program": "dft", "energy_above_hull_meV_per_atom": 0, "magnetic_order": "ferromagnetic", "kind_of_order_is_decided_in_this_method": false}, "notes_on_the_results": {"notes": ["Where the asymmetry is near 1, Vzz's sign and axis say little.", "The remaining notes are on the crystal's structure and ground state.", "The magnetic order is undecided, since the lowest states are too close to rank with confidence.", "The electrons with a U may settle in several states, and this is the lowest that a search found in this cell."]}, "run_times": {"this_property": ["r²SCAN+U single point with electric field gradients (60 atoms, 54 k-points, spin-polarised): 51 s on 16 vCPUs (AMD EPYC)."]}}